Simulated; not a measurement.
{"formula": "Na3NiOs2O9", "space_group": "P-3m1", "property": "relaxed structure and formation energy", "method": {"name": "r²SCAN+U (U = 2.4 eV on Ni)", "program": "dft", "known_error": "On oxides and halides with a U in our tests, it missed measured formation enthalpies by 0.03 eV per atom and volumes by 1% on average. Its competing phases and elements may have used any of our builds. Put on one zero, their energies agreed within 0.13 meV per atom in nine of ten, but about one magnetic run in fifty ended in another state."}, "notes": ["A learned potential took the relaxation's first steps, and DFT finished it. No distortion of lower symmetry was looked for, except any that an order of spins or orbitals brings, so the crystal may be unstable against one.", "The values with spin–orbit coupling rest on a further run, with no atom moved and the spins started along c. All the others leave it out.", "The hull is built from a list of measured and predicted phases of these elements, in the same method. Most of those were relaxed by a learned potential and then loosely by DFT, which in a few left the potential's cell as it was.", "The energies of the metals with a U, and of O₂, F₂ and Cl₂, each have a shift that is fitted to measured formation enthalpies.", "The states at the Fermi level are averaged over about 0.1 eV.", "A label such as Na1 counts that element's sites, in the structure's order.", "The formation energy is relative to bcc Na, Ni's fitted energy, hcp Os and O₂'s fitted energy.", "Our list of phases has no other structure of this formula, so none was compared.", "A non-collinear magnetic order, of which none was calculated, may be lower.", "r²SCAN+U can choose the wrong magnetic order, or give one to a crystal that really has none."], "caution": "Some of these results are doubtful; see the notes after them.", "values": {"formation_energy_eV_per_atom": -1.449, "energy_above_hull_meV_per_atom": 48, "band_gap_eV": 0.0, "states_at_fermi_level_per_eV_per_atom": 0.18, "unenhanced_sommerfeld_coefficient_mJ_per_K2_per_mol_of_atoms": 0.41, "density_g_per_cm3": 6.37, "volume_Å3_per_atom": 11.33, "magnetic_order": "antiferromagnetic", "kind_of_order_is_decided_in_this_method": true, "net_moment_μB_per_formula_unit": 0.0, "formation_energy_with_spin_orbit_eV_per_atom": -1.453, "band_gap_with_spin_orbit_eV": 0.0, "states_at_fermi_level_with_spin_orbit_per_eV_per_atom": 0.27, "dimensions_of_bonding": 3, "is_polar": false, "nearest_neighbours_Å": {"Os–O": 1.83, "Ni–O": 2.0, "Na–O": 2.68}, "neighbours": {"Na1": "12 O (6 at 2.68 and 6 at 2.71 Å) [NaO₁₂ cuboctahedron]", "Na2": "12 O (3 at 2.68, 6 at 2.71 and 3 at 2.81 Å) [NaO₁₂ cuboctahedron]", "Ni": "6 O at 2.00 Å [NiO₆ octahedron]", "Os": "6 O (3 at 1.83 and 3 at 1.93 Å) [OsO₆ octahedron]", "O1": "2 Os at 1.93 Å (180° apart) and 4 Na (2 at 2.71 and 2 at 2.81 Å)", "O2": "1 Os at 1.83 Å, 1 Ni at 2.00 Å (Os–O–Ni 177°) and 4 Na (2 at 2.68 and 2 at 2.71 Å)"}, "shortest_distances_of_other_pairs_Å": {"Na–Os": 3.22, "Na–Ni": 3.28, "Na–Na": 3.72, "Ni–Os": 3.83, "Os–Os": 3.87}, "lowest_mixture_of_other_formulas": [{"formula": "Na2OsO4", "space_group": "Pba2", "share_of_atoms": 0.467, "formation_energy_eV_per_atom": -1.614, "structure_is_by_analogy": true}, {"formula": "NaOsO4", "space_group": "I4_1/a", "share_of_atoms": 0.4, "formation_energy_eV_per_atom": -1.448, "structure_is_by_analogy": true}, {"formula": "NiO", "space_group": "Fm-3m", "share_of_atoms": 0.133, "formation_energy_eV_per_atom": -1.234, "structure_is_from": "the Materials Project"}], "energy_above_that_mixture_meV_per_atom": 48}, "structure": {"cell": {"a": 5.412, "c": 6.7}, "sites": [["Na", "1a", 0, 0, 0], ["Na", "2d", "1/3", "2/3", 0.3491], ["Ni", "1b", 0, 0, 0.5], ["Os", "2d", "1/3", "2/3", 0.8302], ["O", "3e", 0.5, 0, 0], ["O", "6i", 0.171, 0.829, 0.6789]], "relaxed_in": "r²SCAN+U (U = 2.4 eV on Ni)", "before_relaxation": {"source": "a calculated one from the Alexandria database", "space_group": "P-3m1", "cell": {"a": 5.482, "c": 6.79}, "sites": [["Na", "1a", 0, 0, 0], ["Na", "2d", "1/3", "2/3", 0.3511], ["Ni", "1b", 0, 0, 0.5], ["Os", "2d", "1/3", "2/3", 0.8315], ["O", "3e", 0.5, 0, 0], ["O", "6i", 0.1711, 0.8289, 0.6794]]}}, "notes_on_the_results": {"notes": ["Through its 12 O, Na1 shares faces with 6 Na, 2 Ni and 6 Os, and corners with 12 Na. Through its 12 O, Na2 shares faces with 6 Na, 3 Ni and 5 Os, and corners with 12 Na. Through its 6 O, Ni shares faces with 8 Na, and corners with 6 Os. Through its 6 O, Os shares faces with 8 Na, and corners with 3 Ni and 3 Os (Os–O–Os 180°).", "In its magnetic order, a distortion strains the crystal by up to 0.2% and shifts atoms by up to 0.03 Å, which is averaged out in the structure that is given.", "Occupations of the d shells' natural orbitals, out of 1 for each spin, with U = 2.4 eV on Ni: Ni, majority 1.00, 0.99 × 4 and minority 0.98 × 3, 0.13 × 2.", "The electrons with a U may settle in several states, and this is the lowest that a search found in this cell.", "The crystal comes out as a metal with its U, which suits insulators: a U favours moments, and an order of charges or orbitals that would open a gap can be missed."]}, "run_times": {"relaxation_and_ground_state": ["The learned potential PET-OMat, first guess at the structure, which DFT may not use (15 atoms): 8 s on 4 vCPUs (AMD EPYC).", "r²SCAN+U single point, 11 runs: from 5 s (15 atoms, 144 k-points, light settings) to 29 s (15 atoms, 60 k-points, spin-polarised) on 4 vCPUs, summing to 2.5 min.", "r²SCAN+U single point, 15 runs (spin-polarised): from 7 s (15 atoms, 135 k-points, light settings) to 59 s (30 atoms, 400 k-points) on 16 vCPUs, summing to 3.4 min.", "r²SCAN+U search for the lowest filling of the orbitals, 3 runs (spin-polarised, light settings): from 28 s to 56 s (both of those: 15 atoms, 18 k-points) on 4 vCPUs, summing to 2.0 min.", "r²SCAN+U relaxation, 3 runs (spin-polarised): from 10 s (15 atoms, 288 k-points, 5 steps) to 54 s (30 atoms, 120 k-points, 6 steps) on 16 vCPUs, summing to 86 s.", "r²SCAN+U single point with band energies (30 atoms, 400 k-points, bands at 176 k-points, spin-polarised): 57 s on 16 vCPUs (AMD EPYC).", "r²SCAN+U single point with density of states (30 atoms, 64 k-points, 512-point k-mesh for the density of states, spin-polarised): 54 s on 16 vCPUs (Intel Xeon).", "r²SCAN+U+SOC single point with density of states (30 atoms, 64 k-points, 512-point k-mesh for the density of states): 4.9 min on 16 vCPUs (Intel Xeon).", "Together these used 3.4 vCPU-hours."]}}